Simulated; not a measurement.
{"formula": "Ba3Fe2RhO9", "space_group": "P6_3mc", "property": "magnetocrystalline anisotropy and orbital moments", "method": {"name": "r²SCAN with spin–orbit coupling, in the projected form, by second variation", "program": "dft", "known_error": "Our tests hardly cover such a crystal, and so don't give its error. r²SCAN has no unique form for spins that can tilt. On 60 random magnets with small cells, in the DFT code but with older PAW data and coarser k-meshes, the spin–orbit part in its multicollinear form, which we trust less, differed from the projected form's by a median of 21%, and had the other sign for 6. In the projected form, second variation came within 10% of self-consistent runs for 56 of the 58 of those that had both."}, "notes": ["These values belong to the calculated collinear order, which may well not be the real one, and another order would have others.", "With 4d and 5d ions we have set three insulators against measurements, whose sizes are uncertain by a factor of two or three. For SrRu₂O₆ and NaOsO₃ r²SCAN gave the measured easy axis, but a smaller size, by up to about five times, or fifteen with canting left out. For (NH₄)₂ReF₆, with rubidium standing in for its ammonium, it gave about twice the size that a powder's susceptibility suggests, and the other sign.", "The anisotropy is for 0 K, and includes the dipolar energy. We haven't tested the orbital moments against measurements.", "The remaining notes are on the crystal's structure and ground state.", "r²SCAN+U can choose the wrong magnetic order, or give one to a crystal that really has none."], "caution": "Some of these results are doubtful; see the notes after them.", "values": {"anisotropy_constant_MJ_per_m3": 0.56, "anisotropy_energy_meV_per_magnetic_atom": 0.23, "easy_axis": "c", "direction_is_clear_of_the_known_error": null, "spin_magnetisation_T": 0.17, "orbital_moments_μB": {"spins along c": {"Fe1": 0.02, "Fe2": 0.015, "Rh": 0.031, "O1": 0.007, "O3": 0.002}, "spins along a": {"Fe1": 0.019, "Fe2": 0.015, "Rh": 0.026, "O1": 0.008, "O3": 0.005}}}, "structure": {"cell": {"a": 5.74, "c": 14.092}, "sites": [["Ba", "2a", 0, 0, 0], ["Ba", "2b", "1/3", "2/3", 0.1585], ["Ba", "2b", "1/3", "2/3", 0.8415], ["Fe", "2a", 0, 0, 0.2418], ["Fe", "2b", "1/3", "2/3", 0.6036], ["Rh", "2b", "1/3", "2/3", 0.4082], ["O", "6c", 0.1704, 0.8296, 0.3329], ["O", "6c", 0.166, 0.834, 0.6694], ["O", "6c", 0.4842, 0.5158, 0.4958]], "relaxed_in": "r²SCAN+U (U = 2.5 eV on Fe)", "starting_structure": "a guess, made by putting other elements into another crystal's structure, and relaxing or resizing it with learned potentials"}, "ground_state": {"method": "r²SCAN+U", "program": "dft", "energy_above_hull_meV_per_atom": 0, "magnetic_order": "ferrimagnetic", "kind_of_order_is_decided_in_this_method": false}, "notes_on_the_results": {"notes": ["In the calculated order, spins are opposed in all of the Fe2–Rh pairs at 2.75 Å and in all of the Fe1–Fe2 pairs at 3.84 Å. An element's sites are numbered as they come in the structure. The real crystal's pattern can be another.", "These values may be far off, even in sign, since it is an insulator whose Rh has a d orbital of the minority spin that is 63% full.", "Spin–orbit coupling is added to the collinear state by second variation. In r²SCAN the spin moments within atomic spheres are Fe1 3.72, Fe2 −3.44, Rh 1.13, O1 0.28, O3 0.11 μB. This calculation leaves out the U, so its moments and gap differ from the ground state's. The magnetic atoms are taken to be those of Fe1, Fe2 and Rh. Without spin–orbit coupling, and on a rough k-mesh, the gap is about 0.3 eV.", "The easy axis comes out as c. Spins at right angles to it, along a, cost 0.233 meV per magnetic atom more, so K = 0.56 MJ/m³. In our tests on insulators semilocal functionals have missed by as much as this K, so which direction is easiest is in some doubt.", "In meV per magnetic atom, the energy along a less that along c is made of +0.255 from spin–orbit coupling in second variation and −0.023 from the dipolar fields between the atoms (without a sample's shape). Half the change in each element's spin–orbit energy is Ba +0.001, Fe +0.008, Rh +0.258, O −0.002. That splits what two elements cause together equally between them, and would add up to the first part if second order were exact.", "Orbital moments are means over a site's atoms, projected on orthogonalised (Löwdin) atomic orbitals, in second variation, and positive where parallel to the atom's spin.", "The anisotropy field 2|K|/M would be 8.0 T and the hardness 4.81, but no field, magnetic hardness or energy product is given as a value where μ₀M is under 0.2 T.", "The dipolar part is summed over the spin density of the run without spin–orbit coupling. It leaves out each atom's field on itself, taking an atom to be all the points that lie nearest to it. With touching spheres as the atoms, it would be −0.021 meV per magnetic atom, in place of −0.023.", "In its projected form, r²SCAN sees the spin density only along the direction that is being tested, so a tilt of the spins away from that direction has no exchange field.", "The finest k-mesh has 400 points, with a smearing of 0.05 eV. The directions are compared by their free energies at that smearing. The PAW data and the cutoff, of 594 eV, are the defaults of the DFT code.", "The remaining notes are on the crystal's structure and ground state.", "The magnetic order is undecided, since the lowest states are too close to rank with confidence.", "Against the structure on which the magnetic orders were first compared, the lowest one's relaxation shifts atoms by up to 0.10 Å.", "The crystal has moments on Rh, which has no U, and in our tests on such compounds the gap in r²SCAN+U was typically a third of HSE06's.", "The ground state leaves out spin–orbit coupling, which is strong on Rh, and can change or remove the moments, and with them the order and any gap."]}, "run_times": {"this_property": ["r²SCAN single point (30 atoms, 50 k-points, spin-polarised): 35 s on 8 vCPUs (Intel Xeon).", "NumPy and SciPy, dipolar sum over the spin density: 24 s on 8 vCPUs (Intel Xeon).", "r²SCAN single point with force-theorem magnetic anisotropy, continued from the converged state, 2 runs (30 atoms, 50 k-points, spin-polarised): 95 s and 4.6 min (400-point k-mesh for the non-self-consistent bands) on 8 vCPUs (Intel Xeon).", "Together these used 57 vCPU-minutes."]}}